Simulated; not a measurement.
{"formula": "RbK5Cl6", "space_group": "C2/m", "property": "effective masses", "method": {"name": "r²SCAN+rVV10 without spin–orbit coupling or phonons, as the bare bands' conductivity masses, averaged over each edge's carriers at 300 K", "program": "The DFT code and BoltzTraP2 26.3.1", "known_error": "We have no test on bands as narrow as its holes', whose masses depend strongly on the functional, and whose real carriers often hop as small polarons, while in our tests the electrons' masses of 12 semiconductors were 8% off HSE06's."}, "notes": ["A carrier's mass is the harmonic mean over directions.", "The distance to the next band is the least at one k-point, among the states within 0.1 eV of the edge.", "The remaining notes are on the crystal's structure and ground state.", "The gap of a halide in r²SCAN+rVV10 is typically 25 to 35% too narrow, by our tests."], "values": {"electron_mass_mₑ": 0.45, "electron_density_of_states_mass_mₑ": 0.44, "effective_density_of_conduction_states_at_300_K_per_cm3": 7.4e+18, "conduction_bottom_at": "Γ", "distance_to_the_next_conduction_band_eV": 1.92, "hole_mass_mₑ": 3.7, "hole_masses_by_direction_mₑ": {"along b": 3.6, "along [101]": 3.7, "along [10−1]": 3.9}, "hole_density_of_states_mass_mₑ": 6.8, "effective_density_of_valence_states_at_300_K_per_cm3": 4.5e+20, "valence_top_at": "Γ", "distance_to_the_next_valence_band_eV": 0.0}, "structure": {"cell": {"a": 7.703, "b": 13.339, "c": 7.701, "beta": 109.5}, "sites": [["Rb", "2a", 0, 0, 0], ["K", "2d", 0, 0.5, 0.5], ["K", "4g", 0, 0.3331, 0], ["K", "4h", 0, 0.1653, 0.5], ["Cl", "4i", 0.2566, 0, 0.7452], ["Cl", "8j", 0.2444, 0.3293, 0.7456]], "relaxed_in": "r²SCAN+rVV10", "starting_structure": "a calculated one from the Alexandria database"}, "ground_state": {"method": "r²SCAN+rVV10", "program": "dft", "energy_above_hull_meV_per_atom": 4, "magnetic_order": "none"}, "notes_on_the_results": {"notes": ["Three bands meet at the valence top, to within 5 meV."]}, "run_times": {"this_property": ["r²SCAN+rVV10 single point with band energies, 5 runs (12 atoms, 3×3×3 k-mesh): from 6 s (bands at 46 k-points) to 20 s (bands at 320 k-points) on 16 vCPUs, summing to 61 s.", "BoltzTraP2, band interpolation and Boltzmann transport (12 atoms, 14 bands, 557 irreducible k-points): 7 s on 4 vCPUs (AMD EPYC).", "Together these used 17 vCPU-minutes."]}}